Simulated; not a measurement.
{"formula": "Sc2MgSn3", "space_group": "C2/c", "property": "electric field gradients and quadrupole couplings", "method": {"name": "r²SCAN", "program": "dft", "known_error": "In our tests on 74 crystals, 83 quadrupole couplings of various elements lay typically 10% from the measured ones, and within 25% four times in five, though small ones can be far off."}, "notes": ["The gradients are for atoms at rest. Vzz is the tensor's principal value of largest size. A coupling is the size of eQVzz/h, for the isotope's tabulated quadrupole moment Q (Stone, IAEA, INDC(NDS)-0833, 2021). A site's number counts its element's sites in the structure's order.", "Spin–orbit coupling is left out, which can move the gradients at and beside Sn. In our tests it moved some heavy elements' by next to nothing, and Bi's in Bi₂Se₃ by over half."], "caution": "Some of these results are doubtful; see the notes after them.", "structure": {"cell": {"a": 15.706, "b": 5.976, "c": 5.946, "beta": 99.75}, "sites": [["Sc", "8f", 0.1642, 0.1336, 0.0818], ["Mg", "4e", 0, 0.4163, 0.25], ["Sn", "4e", 0, 0.9158, 0.25], ["Sn", "8f", 0.1707, 0.3674, 0.578]], "relaxed_in": "r²SCAN", "starting_structure": "a calculated one from the Alexandria database"}, "values": {"sites": {"Sc": {"Vzz_1e21_V_per_m2": 0.61, "asymmetry": 0.79, "Vzz_axis": "at 52° to its shortest bond (to Sn)", "isotope": "45Sc", "quadrupole_coupling_size_MHz": 3.27, "highest_NQR_line_MHz": 0.653}, "Mg": {"Vzz_1e21_V_per_m2": 0.17, "asymmetry": 0.16, "isotope": "25Mg", "quadrupole_coupling_size_MHz": 0.828, "highest_NQR_line_MHz": 0.247}, "Sn1": {"Vzz_1e21_V_per_m2": -18.3, "asymmetry": 0.81}, "Sn2": {"Vzz_1e21_V_per_m2": 18.8, "asymmetry": 0.6}}}, "ground_state": {"method": "r²SCAN", "program": "dft", "energy_above_hull_meV_per_atom": 58, "magnetic_order": "none"}, "notes_on_the_results": {"notes": ["At Mg, Sn1 and Sn2, a coarser mesh of k-points may change the gradient by up to a quarter, or by 0.04 × 10²¹ V/m² where it is small.", "Where the asymmetry is near 1, Vzz's sign and axis say little."]}, "run_times": {"this_property": ["r²SCAN single point with electric field gradients, 2 runs (12 atoms): 12 s (405 k-points) and 22 s (720 k-points) on 16 vCPUs (AMD EPYC)."]}}